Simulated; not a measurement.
{"formula": "CaLa2HfO6", "space_group": "R3", "property": "effective masses", "method": {"name": "r²SCAN without spin–orbit coupling or phonons, as the bare bands' conductivity masses, averaged over each edge's carriers at 300 K", "program": "The DFT code and BoltzTraP2 26.3.1"}, "notes": ["A carrier's mass is the harmonic mean over directions.", "The distance to the next band is the least at one k-point, among the states within 0.1 eV of the edge.", "A density-of-states mass gives the effective density of states at 300 K, and can lie under the conductivity mass where a band isn't parabolic.", "Coordinates of k are in the reciprocal axes of the conventional cell.", "The remaining notes are on the crystal's structure and ground state.", "The gap in r²SCAN is typically 20 to 30% too narrow, by our tests."], "caution": "Some of these results are doubtful; see the notes after them.", "structure": {"cell": {"a": 5.916, "c": 14.684}, "sites": [["Ca", "3a", 0, 0, 0], ["La", "3a", 0, 0, 0.2313], ["La", "3a", 0, 0, 0.73], ["Hf", "3a", 0, 0, 0.5034], ["O", "9b", 0.0325, 0.7429, 0.597], ["O", "9b", 0.0631, 0.3349, 0.1027]], "relaxed_in": "r²SCAN", "starting_structure": "a calculated one from the Alexandria database"}, "values": {"electron_mass_mₑ": 6.5, "electron_masses_by_direction_mₑ": {"in the ab plane": 7.8, "along c": 4.9}, "electron_density_of_states_mass_mₑ": 5.7, "effective_density_of_conduction_states_at_300_K_per_cm3": 3.4e+20, "conduction_bottom_at": "Γ", "distance_to_the_next_conduction_band_eV": 0.09, "hole_mass_mₑ": 3.3, "hole_masses_by_direction_mₑ": {"in the ab plane": 2.4, "along c": 14}, "hole_density_of_states_mass_mₑ": 12, "effective_density_of_valence_states_at_300_K_per_cm3": 1.1e+21, "valence_top_at": "near k = (0.48, −0.42, 0.34)", "distance_to_the_next_valence_band_eV": 0.05}, "ground_state": {"method": "r²SCAN", "program": "dft", "energy_above_hull_meV_per_atom": 27, "magnetic_order": "none"}, "notes_on_the_results": {"notes": ["The remaining notes are on the crystal's structure and ground state.", "The crystal lies 27 meV per atom above another structure of this formula, one from OQMD in space group P2_1/c."], "on_the_method": {"known_error": "We have no test on bands as narrow as its electrons' and holes', whose masses depend strongly on the functional, and whose real carriers often hop as small polarons."}}, "run_times": {"this_property": ["r²SCAN single point with band energies, 2 runs (10 atoms, 4×4×4 k-mesh): 7 s (bands at 1 k-point) and 18 s (bands at 60 k-points) on 4 vCPUs (AMD EPYC).", "r²SCAN single point with band energies, 4 runs (10 atoms, 4×4×4 k-mesh): from 15 s (bands at 268 k-points) to 23 s (bands at 320 k-points) on 16 vCPUs (AMD EPYC), summing to 73 s.", "BoltzTraP2, band interpolation and Boltzmann transport (10 atoms, 10 bands, 577 irreducible k-points): 16 s on 4 vCPUs (AMD EPYC).", "Together these used 22 vCPU-minutes."]}}